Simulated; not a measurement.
{"title": "Diffusion of Rh through IrSi, by Si vacancies", "series": ["Guests in IrSi, on the Si site", "Rh in silicides, on a non-metal's site"], "method": "Plane-wave PAW DFT in our DFT code, in a neutral periodic cell of the ideal crystal, of fixed size, at 0 K, with no zero-point energy or spin–orbit coupling. The learned potential PET-OMat-S 1.0 proposed starting structures, and gives none of the values. r²SCAN relaxed them with quicker settings: a 2×2×2 k-mesh, a smearing of 0.2 eV, coarser grids, larger cores for a host's late metals, and plane waves that fade out around 390 eV. r²SCAN's energies are single points at those structures, on a 6×6×5 mesh (interpolated from a coarser one) with that cutoff at 570 eV and a search for lower electronic and magnetic states, and are extrapolated from a smearing of 0.1 eV to none. PBEsol, RPBE and optB86b-vdW gave single points on the coarse mesh, with spin only where r²SCAN has moments and with those structures stretched to each one's own lattice, and take r²SCAN's correction for the mesh.", "search": "The potential found 39 forms and tried 176 paths between them. r²SCAN then made 20 relaxations, screened the saddles that could matter by single points, and made 9 climbing-image elastic bands, from bent starts. No saddle's vibrations were calculated. The search allows one vacancy, within 4.9 Å of the guest, and at most one host atom on a wrong site, so it leaves out clusters of vacancies. This is diffusion through the perfect lattice, while in a real film grain boundaries are often much faster.", "definitions": "The migration barrier is the highest saddle of the lowest path found on which the guest can travel without end, over the defect's lowest form. The pair has to travel as a whole, so the vacancy must also get round the guest, or leave it and come back. A binding energy is positive where the two attract. The activation energies are the highest saddle over the lone guest on its site, with and without the cost of making the vacancy, and hold at low temperature while few guests are paired. But where a vacancy costs less than the binding energy, most guests on these sites are paired in equilibrium, so the one with equilibrium vacancies counts from the pair, and equals the migration barrier. Clusters aren't allowed for. A guest that prefers another sort of site has to pay that difference too. A removed host atom goes to a reservoir at either of two limits. Each is where the host meets that pure element (face-centred cubic Ir; diamond-cubic Si) or, if that comes first, where the other element's vacancies cost nothing. Each method has its own limits, which are named as in r²SCAN. These are outer bounds, which ignore antisites, the host's other compounds and any that the guest would form. A relaxation volume is by how much the defect would swell the crystal at a fixed shape (which the bulk modulus also assumes), and directions are on the conventional cell's three axes.", "known_errors": "Against measurements, the main method's activation energies with equilibrium vacancies, taken at a pure element's chemical potential or midway between the two and not at these records' narrower limits, were 51% off on average (2.25 eV, and at worst 101% too high, for Mo in MoSi₂) for 10 cases in TiC, ZrC, NbC, NiAl, MoSi₂, TiSi₂, CoSi₂ and TiN, and 9 were too high. That misses our mark for the values. The other functionals erred alike. The cell's size and the search's limits explain a part. The rest, which wasn't tested, is probably that real samples are off stoichiometry, and diffuse by clusters of defects or along boundaries. So diffusion in a real film may be many decades faster. The barrier wasn't checked apart from the other terms. In tests, a final mesh 1.6 times as dense moved 9 barriers by 0.01 eV on average (0.4% of their size, and 0.03 eV at most), and 21 vacancies' formation energies by 0.03 eV on average (1.4% of their size, and 0.13 eV at most). Cells of twice the size moved 14 barriers by 0.09 eV on average (3.0% of their size, and 0.39 eV at most), and 12 vacancies' formation energies by 0.07 eV on average (2.3% of their size, and 0.29 eV at most). VASP in our DFT code's place moved 7 barriers by 0.01 eV on average (0.3% of their size, and 0.02 eV at most), and 4 vacancies' formation energies by 0.01 eV on average (0.3% of their size, and 0.02 eV at most). The search can miss a lower path or form. Of 53 routes that a test searched again, twice as hard and with other potentials, 4 ended with a saddle or a resting form over 0.1 eV lower, and 2 with one that much higher, by up to 23% of the barrier. Binding energies are less sure in proportion. The denser mesh moved 7 of them by 0.03 eV on average (9% of their size, and 0.06 eV at most), and the larger cells moved 10 by 0.04 eV (10%, and 0.14 eV at most).", "doubts": ["Some of these results are doubtful; see the notes after them."], "host": {"name": "IrSi", "structure": "MnP type", "space_group": "Pnma (62)", "r²SCAN lattice constants, Å": [5.54, 3.259, 6.265], "r²SCAN bulk modulus, GPa": 242, "supercell": "96 sites, at least 11.61 Å from their images", "formation energy, eV per atom": {"r²SCAN": -0.73, "PBEsol": -0.73, "RPBE": -0.66, "optB86b-vdW": -0.65}, "r²SCAN mean Bader charges, e": {"Ir": -1.32, "Si": 1.32}, "r²SCAN chemical potentials, in eV from the pure elements'": {"Ir-rich": {"Ir": 0.0, "Si": -1.46}, "Si-rich": {"Ir": -1.46, "Si": 0.0}}}, "values": {"migration barrier, eV": {"r²SCAN": 0.79, "PBEsol": 0.93, "RPBE": 0.77, "optB86b-vdW": 0.9}, "vacancy's formation energy, eV": {"against pure Si": {"PBEsol": 3.62, "RPBE": 3.24, "optB86b-vdW": 3.47}, "Ir-rich": {"PBEsol": 2.17, "RPBE": 1.91, "optB86b-vdW": 2.17}, "Si-rich": {"PBEsol": 3.62, "RPBE": 3.24, "optB86b-vdW": 3.47}}, "activation energy with equilibrium vacancies, eV": {"Ir-rich": {"PBEsol": 2.51, "RPBE": 2.13, "optB86b-vdW": 2.47}, "Si-rich": {"PBEsol": 3.97, "RPBE": 3.46, "optB86b-vdW": 3.76}}, "binding energy of the lowest pair, eV": {"PBEsol": 0.58, "RPBE": 0.55, "optB86b-vdW": 0.6}, "activation energy at a fixed concentration of vacancies, eV": {"PBEsol": 0.34, "RPBE": 0.22, "optB86b-vdW": 0.3}, "r²SCAN binding energy of a pair 4.87 Å apart, partly with the quicker settings, eV": 0.08, "the path's highest hop that moves the guest": {"in which": "the guest moves 1.06 Å", "its top over the lowest pair, eV": {"PBEsol": 0.37, "RPBE": 0.23, "optB86b-vdW": 0.32}}, "directions": "That barrier is for travel along [0 1 0] or any equivalent. A vacancy that goes further than 4.9 Å from the guest wasn't tried, and might open more directions at that barrier.", "migration barrier in all three dimensions (an upper bound), eV": {"r²SCAN": 1.96, "PBEsol": 2.22, "RPBE": 1.86, "optB86b-vdW": 2.03}}, "rates": {"about": "Each is log₁₀ of a rate in s⁻¹, as ν exp(−E/kT) with that functional's energy. ν is 6.8 THz, the frequency in a sine-shaped well of the limiting hop's r²SCAN height, length and mass. That leaves out the entropy and the number of equivalent hops, which can add two or more decades, and an error of 0.1 eV is 0.75 decades at 400 °C.", "one pair's passages over the highest saddle": {"100 °C": {"r²SCAN": 2.2, "PBEsol": 0.3, "RPBE": 2.4, "optB86b-vdW": 0.7}, "400 °C": {"r²SCAN": 6.9, "PBEsol": 5.9, "RPBE": 7.1, "optB86b-vdW": 6.1}, "800 °C": {"r²SCAN": 9.1, "PBEsol": 8.5, "RPBE": 9.2, "optB86b-vdW": 8.6}}}, "the lowest form, in r²SCAN": {"form": "The guest is on a site of Ir, 0.51 Å from its centre. Empty or shared sites: Si (2.9 Å from the guest), Si (2.9 Å from the guest). An atom of Ir (2.5 Å from the guest) lies off the sites, 2.43 Å from an atom of Si.", "guest's nearest atoms' distances, Å": {"Si": [2.33, 2.36, 2.43, 2.54], "Ir": [2.5, 2.76, 2.84, 2.88, 2.92, 3.01]}, "guest's Bader charge, e": -0.6, "guest's Bader volume, Å³": 16.0, "guest's moment, μB": 0.0, "relaxation volume, Å³": -4.8, "atoms around the guest (x y z from it, Å)": "Si 1.85 0.20 1.42; Si -1.78 -1.48 0.46; Si 0.94 -1.17 -1.91; Ir -0.34 1.10 -2.22; Si -1.68 1.85 0.47; Ir 0.04 -1.70 2.17; Ir -2.64 0.31 -1.02; Ir 2.72 0.18 -0.93; Ir 0.04 1.95 2.17; Ir 0.01 -2.96 -0.52; Ir -0.02 3.31 -0.48"}, "the highest saddle, in r²SCAN": {"on a hop in which": "an atom of Si moves 1.62 Å", "that atom's nearest atoms' distances, Å": {"Rh": [2.24], "Ir": [2.34, 2.37, 2.4, 2.5], "Si": [2.82]}, "guest's nearest atoms' distances, Å": {"Si": [2.24], "Ir": [2.58, 2.6, 2.64, 2.65, 2.67, 2.7]}, "guest's Bader charge, e": -0.33, "guest's Bader volume, Å³": 16.1, "guest's moment, μB": 0.0, "relaxation volume, Å³": 1.7, "atoms around the guest (x y z from it, Å)": "Si -2.10 0.66 -0.44; Ir -1.07 -1.80 1.50; Ir 1.74 0.03 -1.92; Ir 1.69 -1.84 0.87; Ir 1.65 1.90 0.84; Ir -1.12 1.92 1.48; Ir -1.01 0.10 -2.50; Si -0.11 -3.11 -0.22; Si -0.10 3.24 -0.22; Si 2.59 0.03 2.13"}, "path": {"about": "Energies here are r²SCAN's with the quicker settings, over form A, which is the lowest with the final ones. These hops can be repeated without end, and each round advances the guest by 1.63 Å along [0 1 0] on average.", "forms": {"A": {"energy, eV": 0.0, "form": "The guest is on a site of Ir, 0.51 Å from its centre. Empty or shared sites: Si (2.9 Å from the guest), Si (2.9 Å from the guest). An atom of Ir (2.5 Å from the guest) lies off the sites, 2.43 Å from an atom of Si."}, "B": {"energy, eV": 0.06, "form": "The guest lies off the sites, 1.17 Å from the nearest. Empty sites: Si (1.2 Å from the guest), Si (1.6 Å from the guest)."}, "C": {"energy, eV": 0.06, "form": "The guest is on a site of Si, 0.24 Å from its centre. Empty site: Si (2.5 Å from the guest)."}, "D": {"energy, eV": 0.58, "form": "The guest is on a site of Si, 0.18 Å from its centre. Empty or shared sites: Si (2.8 Å from the guest), Si (2.8 Å from the guest). An atom of Si lies off the sites, 2.24 Å from the guest."}}, "hops": [{"from": "B", "to": "C", "in which": "the guest moves 1.06 Å", "top, eV": 0.25}, {"from": "C", "to": "D", "in which": "an atom of Si moves 1.62 Å", "top, eV": 0.77}, {"from": "D", "to": "C", "in which": "an atom of Si moves 1.62 Å", "top, eV": 0.77}, {"from": "C", "to": "B", "in which": "the guest moves 1.43 Å", "top, eV": 0.25}]}, "notes_on_the_results": {"doubts": ["A host atom's hop limits the path, and atoms can take wrong sites well under its top. Cycles with two host atoms on wrong sites weren't tried, so the barrier is an upper bound.", "The host's atoms are arranged otherwise in the lowest pair than round the lone vacancy. The other methods take r²SCAN's choice for each, which may itself make their binding energies differ."]}, "run_times": ["r²SCAN relaxation of the perfect supercell, in our DFT code (96 atoms): 40 s on 16 vCPUs (AMD EPYC).", "r²SCAN single points at the full cutoff, on the fine mesh with a search for lower electronic states, and on the coarse mesh, in our DFT code, 9 runs (95 to 96 atoms): 33 to 51 s each on one H100.", "single points in PBEsol, RPBE, optB86b-vdW, in our DFT code, 4 runs (95 to 96 atoms): 10 to 38 s each on one H100.", "relaxations of a reference crystal or molecule in each functional, in our DFT code, 8 runs (1 to 8 atoms): 8 to 105 s each on 8 vCPUs (AMD EPYC, Intel Xeon).", "a search for forms and paths with the learned potential PET-OMat-S 1.0, which only proposes structures (95 atoms): 1,639 s on 8 vCPUs (AMD EPYC).", "a stretch of the search for the lowest path, which is many r²SCAN relaxations and elastic bands, in our DFT code (95 atoms): 183 s on one H100.", "a search for single sites' forms with the learned potential PET-OMat-S 1.0, which only proposes structures, 2 runs (95 to 96 atoms): 58 to 325 s each on 4 vCPUs (AMD EPYC).", "r²SCAN relaxations of one site, in our DFT code, 2 runs (95 to 96 atoms): 128 to 155 s each on 8 vCPUs (AMD EPYC, AMD EPYC 9755)."]}